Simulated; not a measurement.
{"formula": "YZrSe3", "space_group": "C2", "property": "plasma frequency and Fermi velocity", "method": {"name": "r²SCAN+rVV10", "program": "The DFT code and BoltzTraP2 26.3.1", "known_error": "In our tests on 28 metals, its plasma frequencies missed the measured ones by 13% in the median and were mostly too high, most of all in the magnets Fe and FeSn, at 1.7 and 2.6 times the measured."}, "notes": ["BoltzTraP2 interpolated the bands from 251 irreducible k-points. The sums over the Fermi surface are at 300 K, without spin–orbit coupling. The plasma frequency is Drude's, unscreened. All electrons are taken to have one mean free path λ, which isn't calculated. Correlations that make electrons heavier are left out."], "structure": {"cell": {"a": 6.663, "b": 11.651, "c": 6.941, "beta": 108.47}, "sites": [["Y", "2a", 0, 0, 0], ["Y", "2b", 0, 0.1635, 0.5], ["Zr", "2a", 0, 0.3339, 0], ["Zr", "2a", 0, 0.6667, 0], ["Se", "4c", 0.2331, 0.498, 0.2485], ["Se", "4c", 0.2426, 0.6732, 0.7534], ["Se", "4c", 0.2494, 0.8308, 0.2464]], "relaxed_in": "r²SCAN+rVV10", "starting_structure": "a calculated one from the Open Quantum Materials Database"}, "values": {"plasma_frequency_eV": 3.1, "rms_fermi_velocity_1e5_m_per_s": 4.49, "resistivity_times_mean_free_path_1e-16_ohm_m2": 24.0, "lowest_plasma_frequency_eV": 2.12, "highest_plasma_frequency_eV": 3.54, "resistivity_times_mean_free_path_along_best_axis_1e-16_ohm_m2": 19.0, "resistivity_times_mean_free_path_along_worst_axis_1e-16_ohm_m2": 49.1}, "ground_state": {"method": "r²SCAN+rVV10", "program": "dft", "energy_above_hull_meV_per_atom": 42, "magnetic_order": "none"}, "notes_on_the_results": {"notes": ["The plasma frequency is 3.54 eV along a, 3.42 along b and 2.12 normal to the ab plane, with a root mean square of 3.10. On their own k-mesh, these sums have 0.47 states per eV and atom at the Fermi level.", "The resistivity times λ is 19.0 × 10⁻¹⁶ Ω m² along a, 19.2 along b and 49.1 normal to the ab plane, with a harmonic mean of 24.0."]}, "run_times": {"this_property": ["r²SCAN+rVV10 single point with band energies, 3 runs (10 atoms, 192 k-points): from 18 s (bands at 94 k-points) to 40 s (bands at 320 k-points) on 16 vCPUs (AMD EPYC), summing to 87 s.", "BoltzTraP2, band interpolation and Boltzmann transport, 2 runs (10 atoms, 3 bands): 2 s (94 irreducible k-points) and 2 s (251 irreducible k-points) on 4 vCPUs (Intel Xeon).", "Together these used 23 vCPU-minutes."]}}